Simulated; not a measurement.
{"formula": "Ba2LaMnTe5", "space_group": "Cmc2_1", "property": "effective masses", "method": {"name": "r²SCAN+rVV10 without spin–orbit coupling or phonons, as the bare bands' conductivity masses, averaged over each edge's carriers at 300 K", "program": "The DFT code and BoltzTraP2 26.3.1"}, "notes": ["A carrier's mass is the harmonic mean over directions.", "The distance to the next band is the least at one k-point, among the states within 0.1 eV of the edge.", "The masses are averaged over magnetic domains.", "Spin–orbit coupling on its heavy atoms can change the masses markedly.", "The moments are held in their order, which a real crystal may have lost at 300 K. Another order, even of nearly the same energy, can halve or double a heavy mass.", "The remaining notes are on the crystal's structure and ground state.", "Without a U, the gap in r²SCAN+rVV10 of a compound with moments on an open d shell can be several times too narrow.", "r²SCAN+rVV10 can choose the wrong magnetic order, or give one to a crystal that really has none."], "caution": "Some of these results are doubtful; see the notes after them.", "values": {"electron_mass_mₑ": 6.1, "electron_masses_by_direction_mₑ": {"along c": 4.2, "along b": 5.9, "along a": 12}, "electron_density_of_states_mass_mₑ": 6.1, "effective_density_of_conduction_states_at_300_K_per_cm3": 3.8e+20, "distance_to_the_next_conduction_band_of_its_spin_eV": 0.0, "hole_mass_mₑ": 1.8, "hole_masses_by_direction_mₑ": {"along c": 1.2, "along b": 2.2, "along a": 2.9}, "hole_density_of_states_mass_mₑ": 2.5, "effective_density_of_valence_states_at_300_K_per_cm3": 1e+20, "distance_to_the_next_valence_band_of_its_spin_eV": 0.0}, "structure": {"cell": {"a": 4.728, "b": 19.282, "c": 14.367}, "sites": [["Ba", "4a", 0, 0.1274, 0], ["Ba", "4a", 0, 0.1182, 0.3399], ["La", "4a", 0, 0.183, 0.6766], ["Mn", "4a", 0, 0.4574, 0.075], ["Te", "4a", 0, 0.0162, 0.6619], ["Te", "4a", 0, 0.3159, 0.3294], ["Te", "4a", 0, 0.3225, 0.0161], ["Te", "4a", 0, 0.3432, 0.6712], ["Te", "4a", 0, 0.5111, 0.9054]], "relaxed_in": "r²SCAN+rVV10", "starting_structure": "a calculated one from the Alexandria database"}, "ground_state": {"method": "r²SCAN+rVV10", "program": "dft", "energy_above_hull_meV_per_atom": 73, "magnetic_order": "antiferromagnetic"}, "notes_on_the_results": {"notes": ["The gap of these bands, 0.41 eV, is well under HSE06's, 0.72, so their edges may be other states than the real ones, or have other shapes.", "The real crystal may be a metal, without these band edges.", "The magnetic cell is twice as large as the crystal's primitive cell. That folds the bands, so the next band can be the same one, brought from another wavevector.", "The remaining notes are on the crystal's structure and ground state.", "Against the structure on which the magnetic orders were first compared, the lowest one's relaxation strains the crystal by up to 1.6% and shifts atoms by up to 0.14 Å.", "The ground state's band edges weren't searched for again with spin–orbit coupling, so its gap with that may be too wide."], "on_the_method": {"known_error": "We have no test on magnets or on bands as narrow as its electrons', whose masses depend strongly on the functional, and whose real carriers often hop as small polarons."}}, "run_times": {"this_property": ["r²SCAN+rVV10 single point with band energies, 9 runs (36 atoms, 80 k-points, spin-polarised): from 1.9 min (bands at 1 k-point) to 16 min (bands at 259 k-points) on 16 vCPUs (AMD EPYC), summing to 73 min.", "BoltzTraP2, band interpolation and Boltzmann transport (36 atoms, 20 bands, 399 irreducible k-points): 13 s on 4 vCPUs (AMD EPYC).", "Together these used 20 vCPU-hours."]}}